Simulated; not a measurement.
{"property": "adsorption energy", "adsorbate": "N2H4", "adsorbate_name": "hydrazine", "adsorbate_formula": "H4N2", "surface": "bare Pd(111)", "series": ["Adsorption of N2H4 on the close-packed faces of bare metals, changing the metal"], "definition": "The energy of the slab with one adsorbate, less those of the relaxed clean slab and the free adsorbate, so that a negative one means binding. It has no zero-point, thermal or spin–orbit term.", "method": "Plane-wave PAW DFT, with a dipole correction and Gaussian smearing of 0.2 eV, extrapolated to none. r²SCAN+rVV10 relaxed the slabs at a cutoff of 570 eV with a shifted 2×2 mesh, and their energies are single points with a shifted 3×3 mesh. rev-vdW-DF2, vdW-DF2 and RPBE each relaxed the lowest structure and its references again, with no search of its own (so a looser form may be lower in it) and with the slab scaled to its own lattice, at 510 eV (570 for vdW-DF2). The free adsorbate is in a box, at Γ with 0.01 eV of smearing. The DFT code's cutoffs are the middle of a smooth edge, and its single points have its search for lower electronic states. The slab's runs have no spin, though r²SCAN+rVV10 would lower the clean one's free energy at this smearing by 0.43 eV by making it magnetic, which is probably an artefact.", "slab": "The slab was cut from the bulk crystal, with 4 atomic layers. The lowest 2 are held at the bulk's places. Its cell has 64 Pd, and one adsorbate on one side, which is 0.95 per nm².", "search": "The learned potential PET-MAD with D3 and another learned potential proposed poses from 208 starts and 48 further moves. DFT took a few steps in 9 trials, and went on to relax 3. The search was for the whole molecule, and didn't look for its reactions, whose products may lie much lower. Starts were put in contact, so a barrier may lie between the gas and a structure here.", "known_errors": "Against 16 measured energies of NH₃ and small organic molecules on Cu, Ag, Au and Pt, r²SCAN+rVV10 failed our check. It missed them by 0.22 eV on average (31% of their mean), always binding too strongly, and changes between like cases by 0.22 eV (42%). The other methods' errors in the energies were 11% in rev-vdW-DF2, 34% in vdW-DF2 and 55% in RPBE (4 cases). Against the RPA on its own structures, on Cu, Ru, Mo and TiN, r²SCAN+rVV10 bound molecules more strongly by 0.42 eV on average (44%, in 38 cases), and atoms and radicals by 0.45 eV (12%, in 17). rev-vdW-DF2 did so by 21% and 13%. In 70 random cases, two searches that were at least as thorough as this one differed by over 0.05 eV in five (by up to 1.2 eV, or about 50%), and in a sixth only one of them found a minimum with the molecule whole. So a lower structure is missed in a few per cent or more. In 25 cases, 1.3 to 2 times the area moved the energy by 0.02 eV on average (1%), and 0.19 at most. On ten metallic faces two more held layers moved CO's and O's energies by 0.06 eV on average (2%), and by 0.13 at most.", "adsorption_energy_eV": {"r²SCAN+rVV10": -1.41, "rev-vdW-DF2": -1.25, "vdW-DF2": -0.93, "RPBE": -0.56}, "agreement": "The 4 functionals agree on the sign. They span 0.85 eV, or 60% of r²SCAN+rVV10's value.", "log10_of_the_desorption_rate_per_s": {"about": "Only an estimate, which takes the binding energy for the barrier. Its prefactor of 1e15 per second is assumed, and could be off by two or three powers of ten. Each 0.1 eV of error in the energy is about another, and r²SCAN+rVV10 mostly binds too strongly, so the true rate is probably higher, and may lie outside the range. A reaction may come first.", "150 °C": {"r²SCAN+rVV10": -2, "range_over_the_functionals": [-2, 8]}, "300 °C": {"r²SCAN+rVV10": 3, "range_over_the_functionals": [3, 10]}}, "in_r²SCAN+rVV10": {"geometry": {"about": "A bond here is a distance within 0.4 Å of the sum of two covalent radii, or 0.3 Å with H.", "binding": "1 of its N is bonded to 1 Pd of the surface.", "bonds_to_the_surface": {"adsorbate N (which had bonds to 2 H and 1 N) to surface Pd": {"ang": [2.09], "bond_index_ICOBI": [0.36]}}, "height_of_its_lowest_N_over_the_outermost_Pd_ang": 2.17, "its_most_changed_bonds_free_and_adsorbed_ang": {"N–H": [[1.011, 1.023], [1.015, 1.023], [1.011, 1.017], [1.015, 1.017]], "N–N": [[1.434, 1.443]]}, "angles_free_and_adsorbed_deg": {"at its bonded N": [[107.2, 107.5, 111.8], [106.9, 107.3, 107.3]]}, "largest_move_in_the_slab_but_for_H_ang": {"Pd": 0.08}, "shortest_distance_to_its_periodic_images_ang": 8.47}, "parts_of_the_energy_eV": {"straining_the_slab": 0.02, "straining_the_adsorbate": 0.16, "joining_the_two_in_those_shapes": -1.59}, "rVV10's_term_within_the_whole_eV": -0.27, "bader_charges_e": {"net_on_the_adsorbate's_atoms": 0.26, "at_its_closest_bonds_before_and_after": {"adsorbate N (which had bonds to 2 H and 1 N)": [-0.69, -0.68], "surface Pd": [-0.03, 0.13]}}, "dipole_of_the_free_adsorbate_debye": 1.91, "work_function_clean_and_covered_eV": [5.33, 4.69], "d_band_centre_of_the_clean_site_from_the_fermi_level_eV": {"Pd": -1.82}, "vibrations": {"about": "Harmonic and unscaled. The slab is fixed. Modes against the surface are rough, and those under 100 cm⁻¹ aren't listed.", "free_per_cm": [3555, 3549, 3451, 3439, 1686, 1671, 1332, 1302, 1119, 990, 799, 427], "adsorbed_per_cm": [3508, 3432, 3427, 3349, 1657, 1608, 1469, 1195, 1126, 1081, 923, 553, 386, 272, 207], "change_of_zero_point_energy_on_adsorption_eV": 0.07}, "other_relaxed_structures": [{"binding": "2 of its N are each bonded to 1 Pd of the surface.", "closest_bonds": ["adsorbate N (which had bonds to 2 H and 1 N) to surface Pd, 2.19 Å", "adsorbate N (which had bonds to 2 H and 1 N) to surface Pd, 2.19 Å"], "energy_from_the_same_zero_eV": -1.38}], "structure": {"about": "In Å, from the slab's nearest atom, with z along the outward normal.", "cell_ang": [[11.004, 0.0, 0.0], [-5.502, 9.529, 0.0], [0.0, 0.0, 24.0]], "adsorbate": ["N 0.59 -1.14 2.78", "N 0.01 -0.02 2.09", "H 0.12 -1.97 2.41", "H 1.55 -1.21 2.43", "H 0.49 0.82 2.41", "H -0.96 0.06 2.41"], "nearest_atoms_of_the_slab": ["Pd 0.00 0.00 0.00", "Pd 1.39 -2.40 -0.09", "Pd -1.38 -2.41 -0.09", "Pd 2.77 0.00 -0.08", "Pd -2.77 0.00 -0.08", "Pd 1.39 2.39 -0.09", "Pd -1.38 2.39 -0.08", "Pd 0.00 -4.77 -0.08", "Pd 4.13 -2.39 -0.08", "Pd 2.76 -4.77 -0.08"]}}, "as_the_other_functionals_relaxed_it": {"rev-vdW-DF2": {"lattice_longer_by_percent": 0.6, "bond_from_its_N_to_Pd_ang": 2.11}, "vdW-DF2": {"lattice_longer_by_percent": 5.1, "bond_from_its_N_to_Pd_ang": 2.21}, "RPBE": {"lattice_longer_by_percent": 2.3, "bond_from_its_N_to_Pd_ang": 2.17}}, "orbital_levels_from_the_vacuum_eV": {"about": "An empty level within 1.2 eV of the vacuum is left out.", "r²SCAN+rVV10": {"free_adsorbate": {"highest_filled": -6.03}}}, "runs_below": "They are those on the slab with its adsorbate, and any that ran out of memory. The references' had like inputs, and are left out with their warnings. The first steps were stopped after six on purpose, which the DFT code can call a failure.", "run_times": ["relaxations with a learned potential, and not DFT (70 atoms): 14 s on one shared H100.", "search for poses with the learned potential PET-MAD-S 1.6.0 and D3 (70 atoms): 909 s on 16 vCPUs (AMD EPYC).", "r²SCAN+rVV10 first steps from several poses in the DFT code, 3 runs (70 atoms): 148 to 815 s each on 8 vCPUs (AMD EPYC).", "r²SCAN+rVV10 relaxation (70 atoms): 74 s on 8 vCPUs (AMD EPYC).", "r²SCAN+rVV10 forces at displaced structures, for vibrations, in the DFT code (70 atoms): 5,069 s on 8 vCPUs (Intel Xeon).", "r²SCAN+rVV10 single point, 3 runs (70 atoms): 270 to 524 s each on 8 vCPUs (AMD EPYC).", "rev-vdW-DF2 relaxation (70 atoms): 314 s on 8 vCPUs (AMD EPYC).", "rev-vdW-DF2 single point (70 atoms): 95 s on 8 vCPUs (AMD EPYC).", "vdW-DF2 relaxation (70 atoms): 221 s on 8 vCPUs (AMD EPYC).", "vdW-DF2 single point (70 atoms): 154 s on 8 vCPUs (Intel Xeon).", "RPBE relaxation (70 atoms): 141 s on 8 vCPUs (AMD EPYC).", "RPBE single point (70 atoms): 92 s on 8 vCPUs (AMD EPYC)."]}